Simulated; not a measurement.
{"formula": "YAgCdCl6", "space_group": "P-31c", "property": "refractive index and optical absorption", "method": {"name": "r²SCAN+rVV10 by independent particles, moved to HSE06's gap, without excitons, local fields, phonons or spin–orbit coupling", "program": "dft", "known_error": "In our tests on 54 crystals with direct gaps over 1.2 eV, it missed the refractive index measured below the gap by 3% on average, while Abbe numbers were about a quarter too high, and absorption near the edge was often only half the measured."}, "notes": ["The onsets rest on HSE06's gap, which is too narrow in such halides, and leave out excitons, which lower a real edge and so take back part of that error. In our tests on five, that gap lay from 1.5 eV under the measured edge of absorption to 0.3 above it.", "The remaining notes are on the crystal's structure and ground state.", "r²SCAN+rVV10 puts Cu's and Ag's filled d levels too high, so such a compound's gap is typically 1 to 2 eV too narrow, and can close."], "values": {"refractive_index_at_long_wavelengths": 1.85, "electronic_permittivity": 3.42, "refractive_index_at_589_nm": 1.89, "refractive_index_at_589_nm_by_polarisation": {"across c": 1.89, "along c": 1.87}, "birefringence_at_long_wavelengths": 0.019, "birefringence_at_589_nm": 0.019, "abbe_number": 33, "onset_of_direct_absorption_at_1_per_μm_eV": 4.82, "onset_above_band_gap_eV": 0.52, "onset_of_direct_absorption_at_10_per_μm_eV": 5.27, "direct_absorption_at_589_nm_per_μm": 0, "efficiency_of_an_ideal_solar_cell_0.5_μm_thick_by_direct_absorption_percent": 0.0}, "structure": {"cell": {"a": 6.66, "c": 11.917}, "sites": [["Ag", "2b", 0, 0, 0], ["Y", "2c", "1/3", "2/3", 0.25], ["Cd", "2d", "2/3", "1/3", 0.25], ["Cl", "12i", -0.0013, 0.345, 0.1256]], "relaxed_in": "r²SCAN+rVV10", "starting_structure": "a calculated one from the Alexandria database"}, "ground_state": {"method": "r²SCAN+rVV10", "program": "dft", "energy_above_hull_meV_per_atom": 22, "magnetic_order": "none"}, "notes_on_the_results": {"notes": ["Every transition is moved up by 1.00 eV, which makes the least direct gap 4.30 eV, as in HSE06. That is also its band gap, to within 0.02 eV.", "The transition across r²SCAN+rVV10's least direct gap, at Γ, is forbidden or nearly so: its Kane energy 2|p|²/m is under 0.01 eV. The first transition at that point whose mean Kane energy is 1 eV or more lies 1.10 eV higher.", "Direct absorption that is under 1 per μm, but can still matter in a thick piece, begins at the least direct gap of 4.30 eV.", "The polarisations' onsets lie close together: their spread, from where one reaches 1 per μm to where all do, is 0.04 eV.", "Up to 11 eV, the mean ε₂, smoothed by 0.1 eV, has 5 peaks, of which the lowest in energy and the most prominent are 2.2 at 6.0 eV, 3.7 at 7.1 eV, 3.7 at 7.8 eV and 4.5 at 10.2 eV."]}, "run_times": {"this_property": ["HSE06 single point with band energies (18 atoms, 18 k-points, bands at 4 k-points): 43 s on 16 vCPUs (Intel Xeon).", "r²SCAN+rVV10 single point with independent-particle optics (18 atoms, 48 k-points, 185 bands, k·p interpolation between the k-points): 2.0 min on 4 vCPUs (Intel Xeon).", "r²SCAN+rVV10 single point with independent-particle optics (18 atoms, 48 k-points, 1 k-point for the optics, 47 empty bands): 52 s on 4 vCPUs (Intel Xeon).", "Together these used 23 vCPU-minutes."]}}